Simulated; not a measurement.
{"formula": "CeTiO3Cl", "space_group": "C2/m", "property": "refractive index and optical absorption", "method": {"name": "r²SCAN+U by independent particles, moved to HSE06's gap, without excitons, local fields, phonons or spin–orbit coupling", "program": "dft", "known_error": "We have no test on magnets, and in our tests on 54 other crystals with direct gaps over 1.2 eV, it missed the refractive index measured below the gap by 3% on average."}, "notes": ["Spin–orbit coupling, which is left out, splits a partly filled f shell, and may change the gap and this spectrum markedly.", "The onsets share the error of HSE06's gap. We have no test on such magnets, and in our tests on 44 magnetic insulators of 3d metals HSE06 missed the measured gap by 0.7 eV on average.", "Coordinates of k are in the reciprocal axes of the conventional cell.", "The remaining notes are on the crystal's structure and ground state.", "In our tests on UO₂, CeO₂ and CeF₃, the gap in r²SCAN+U was about 1 to 3 eV too narrow (against the measured gaps in Chen and Kaltsoyannis, J. Phys. Chem. C 126, 11426, 2022; Lukens et al., Chemical Science, 2023; and Itoh et al., Journal of Luminescence, 2009).", "r²SCAN+U can choose the wrong magnetic order, or give one to a crystal that really has none."], "caution": "Some of these results are doubtful; see the notes after them.", "structure": {"cell": {"a": 9.752, "b": 3.997, "c": 10.46, "beta": 106.51}, "sites": [["Ce", "4i", 0.2185, 0, 0.2081], ["Ti", "4i", 0.3773, 0, 0.561], ["O", "4i", 0.1677, 0, 0.4426], ["O", "4i", 0.3484, 0, 0.7309], ["O", "4i", 0.4239, 0, 0.3835], ["Cl", "4i", 0.1116, 0, 0.9026]], "relaxed_in": "r²SCAN+U (U = 1 eV on Ce and 1.4 eV on Ti)", "starting_structure": "a calculated one, made by putting other elements into a structure from the Materials Project or the Crystallography Open Database and relaxing it with the learned potential PET-OMat"}, "values": {"refractive_index_at_long_wavelengths": 1.99, "electronic_permittivity": 3.95, "refractive_index_at_589_nm": 2.04, "refractive_index_at_589_nm_by_polarisation": {"at 51° from a": 2.01, "along b": 2.02, "at 34° from c": 2.08}, "birefringence_at_long_wavelengths": 0.052, "birefringence_at_589_nm": 0.067, "abbe_number": null, "onset_of_direct_absorption_at_1_per_μm_eV": 2.67, "onset_above_band_gap_eV": 0.08, "onset_of_direct_absorption_at_10_per_μm_eV": 5.72, "direct_absorption_at_589_nm_per_μm": 0, "efficiency_of_an_ideal_solar_cell_0.5_μm_thick_by_direct_absorption_percent": 6.5}, "ground_state": {"method": "r²SCAN+U", "program": "dft", "energy_above_hull_meV_per_atom": 6, "magnetic_order": "ferromagnetic", "kind_of_order_is_decided_in_this_method": false}, "notes_on_the_results": {"notes": ["Every transition is moved up by 1.63 eV, which makes the least direct gap 2.64 eV, as in HSE06. The band gap in HSE06 is 2.59 eV, and without phonons nothing is absorbed between the two.", "The transition across r²SCAN+U's least direct gap, at the zone-boundary point k = (1, 0, −0.5), is forbidden or nearly so: its Kane energy 2|p|²/m is under 0.01 eV. The first transition at that point whose mean Kane energy is 1 eV or more lies 2.93 eV higher.", "Some polarisation reaches 1 per μm at 2.65 eV, but from 3.88 to 4.27 eV none does, and only at 5.74 eV do they all. The first polarisation lies at 33° from c and the last nearly perpendicular to the bc plane, 63° apart. In between, the strongest absorption falls back to 0.00 per μm, at 4.10 eV.", "Up to 10 eV, the mean ε₂, smoothed by 0.1 eV, has peaks of 0.21 at 3.0 eV and 4.3 at 6.3 eV.", "The mean index rises by 0.0520 from 656 to 486 nm, for an Abbe number of 20.0, which doesn't count, since the crystal absorbs at or near those wavelengths.", "Sunlight (AM1.5G) offers 5.1 mA/cm² above the band gap of 2.59 eV, of which a film 500 nm thick on a mirror, with no reflection at its front, absorbs 3.1 by direct transitions. With only the radiative loss of a perfect absorber with that gap, a film's efficiency would be 6.5%. That is as uncertain as the absorption near the edge.", "The shift exceeds the gap that it corrects, so the strength of the absorption near the edge is uncertain. Where that absorption is strong, the index is uncertain too, even at long wavelengths. In a magnet one shift for all transitions is crude, and those within an ion's own shell, which colour many such crystals, are missing. r²SCAN+U misplaces the f levels of Ce, so the transitions from or to them are unreliable.", "A weaker band lies below the main absorption, and the onset at 1 per μm may be either's.", "The remaining notes are on the crystal's structure and ground state.", "The magnetic order is undecided, since the lowest states are too close to rank with confidence."]}, "run_times": {"this_property": ["HSE06 single point with band energies (12 atoms, 54 k-points, bands at 5 k-points, spin-polarised): 6.6 min on 16 vCPUs (Intel Xeon).", "r²SCAN+U single point with independent-particle optics, 2 runs (12 atoms, 200 k-points, spin-polarised): 32 s (1 k-point for the optics, 51 empty bands) and 5.8 min (75 empty bands, k·p interpolation between the k-points) on 16 vCPUs (AMD EPYC).", "Together these used 3.5 vCPU-hours."]}}